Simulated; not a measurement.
{"subject": "Segregation of S in place of Al to the Σ3 (111)[1-10] symmetric tilt boundary of RhAl (CsCl type)", "series": ["Guests in place of Al at the Σ3 (111)[1-10] symmetric tilt boundary of RhAl (CsCl type), in which the guest changes", "S in place of Al at the grain boundaries of RhAl (CsCl type), in which the boundary changes"], "method": "Plane-wave PAW r²SCAN, at a cutoff of 450 eV, with no spin–orbit coupling, zero-point energy or entropy. The periodic cell has 112 sites and one guest for every 0.61 nm² of the boundary, 8.4 Å from its images. Its size is fixed, and its second boundary, whose atoms are held, is 12.4 Å away. The learned potential PET-MAD proposed forms at the boundary from 24 starts. r²SCAN relaxed 5 of those forms, mostly the likeliest to be lowest. The perfect crystal, in a cell of 128 sites, was searched likewise. Throughout, the perfect crystal included, the guest replaces one Al atom. It may prefer another sort of site, which isn't compared here. A guest beside a vacancy wasn't tried, and a large one may lie lower there. Relaxations ran to 0.015 eV/Å, looser than the program's default, on 6 k-points with a Gaussian smearing of 0.25 eV. Each energy is a single point on 39 k-points, at a smearing of 0.15 eV, with a search for lower electronic states, extrapolated to no smearing. In those the program solves a few k-points and interpolates to the rest, which isn't its default, and the search's trials take a coarser mesh. The other cells' meshes are about as dense. The other methods are such single points on r²SCAN's lowest structures, scaled to their own volume of RhAl: PBEsol (360 eV, lengths × 0.9977) and RPBE (360 eV, lengths × 1.0142). Neighbours are an element's atoms up to 1.25 times as far as its nearest. A Bader charge is left out where the program warned that the basins are ill-defined. A segregation energy is a form's energy less that of the guest's lowest form in the perfect crystal, so a negative one means that the boundary binds it. Whether the guest would dissolve or precipitate isn't tested.", "known_errors": "In our tests on 6 cases in conducting compounds, twice the area moved the lowest segregation energy by 0.03 eV on average (3% of the mean size, and at most 0.05 eV), and the change in the work of separation by 0.02 eV on average (2% of the mean size, and at most 0.03 eV). Harder searches on other potentials found a form over 0.05 eV lower, in the bulk or at the boundary, in 1 of 20 random cases, and on the faces in 1 of 20. The wider cells were of NiAl, RuAl and TiN, the searches were in those, ZrN and TaN, and neither had a silicide or an antisite.", "lab_check": "Too few measurements could be compared to pass or fail our segregation energies in conducting compounds. Against the only one, a loosely measured free energy in NiAl, r²SCAN bound the guest too strongly, by 438% of the measured size.", "clean_boundary": {"method": "r²SCAN", "crystal": "CsCl type", "sigma": 3, "disorientation_deg": 60.0, "energy_J_m2": 1.667, "excess_volume_A": 0.4, "work_of_separation_J_m2": 3.26, "roomiest_hole_radius_A": 2.08, "roomiest_hole_radius_in_the_bulk_A": 1.67, "repeat_in_coincidence_cells": 1, "found_by": "A search of 989 trials on interatomic potentials, ranked by the learned PET-MAD, varied the grains' slide, the boundary's number of atoms and its repeat, at the crystal's composition. r²SCAN relaxed the lowest candidates, and this is the lowest of those that ended soundly, or the simplest that ties with it."}, "in_the_perfect_crystal": [{"form": "in place of Al", "r²SCAN": {"site_without_the_guest": {"neighbours": "8 Rh at a mean 2.58 Å and 6 Al at a mean 2.98 Å", "Voronoi_volume_A3": 13.2}, "guest_off_that_site_A": 0.36, "guest_to_neighbours_A": {"Rh": [2.39, 2.39, 2.4, 2.4, 2.85, 2.85, 2.86, 2.86], "Al": [2.68, 3.02, 3.02, 3.03, 3.03, 3.3]}, "guest_Voronoi_volume_A3": 13.4, "largest_move_of_the_host_A": 0.06, "guest_Bader_charge_e": -0.53}}], "at_the_boundary": [{"form": "in place of Al, 1.1 Å from the plane (the roomiest site)", "such_places_per_nm2": 13.02, "r²SCAN": {"site_without_the_guest": {"neighbours": "4 Al at a mean 2.75 Å and 7 Rh at a mean 2.60 Å", "Voronoi_volume_A3": 13.6}, "guest_off_that_site_A": 0.8, "guest_to_neighbours_A": {"Al": [2.27, 2.45], "Rh": [2.3, 2.32, 2.32, 2.64]}, "guest_Voronoi_volume_A3": 14.1, "largest_move_of_the_host_A": 0.33, "segregation_energy_eV": -2.14}}, {"form": "in place of Al, 1.9 Å from the plane (the tightest site)", "such_places_per_nm2": 13.02, "r²SCAN": {"site_without_the_guest": {"neighbours": "8 Rh at a mean 2.61 Å and 6 Al at a mean 2.93 Å", "Voronoi_volume_A3": 13.3}, "guest_off_that_site_A": 0.95, "guest_to_neighbours_A": {"Rh": [2.29, 2.32, 2.32, 2.79, 2.85], "Al": [2.38, 2.72, 2.72]}, "guest_Voronoi_volume_A3": 14.3, "largest_move_of_the_host_A": 0.46, "segregation_energy_eV": -0.79}}], "lowest_form": {"segregation_energy_eV": {"r²SCAN": -2.14, "PBEsol": -1.79, "RPBE": -1.76}, "agreement": "The methods agree on the sign. In r²SCAN, PBEsol and RPBE the boundary binds the guest. They span 0.38 eV, or 18% of the largest."}, "cohesion": {"method": "The cell is parted at a weak cut, though not the weakest, by 13 Å of vacuum, with a dipole correction, and relaxed. The change in the work of separation is the guest's energy on the faces less that in its lowest form at the boundary (Rice and Wang's measure), so a positive one strengthens it and a negative one embrittles it. This is ideal brittle parting, with no plasticity, and it matters only as far as the guest gathers there. r²SCAN relaxed 3 of the potential's forms on the faces.", "lab_check": "Too few measurements could be compared to pass or fail our changes to cohesion in conducting compounds. r²SCAN had the right sign for 0 of 2 guests that mechanical tests find to strengthen NiAl's boundaries, or for 2 of 2 with the guest left where the cut finds it. No other compound was checked.", "doubts": ["Some of these results are doubtful; see the notes after them."], "with_the_guest_in_its_lowest_form_on_or_just_under_either_face": {"form": "in place of Al, in the outermost plane of a face that ends in Al", "r²SCAN": {"site_without_the_guest": {"neighbours": "4 Rh at a mean 2.57 Å and 3 Al at a mean 2.86 Å"}, "guest_to_neighbours_A": {"Rh": [2.47, 2.54, 2.55, 2.55], "Al": [2.92, 2.92, 2.93]}, "largest_move_of_the_host_A": 0.09, "guest_Bader_charge_e": -0.62, "change_in_work_function_eV": -0.21, "segregation_energy_eV": -4.46}, "change_in_work_of_separation_eV_per_guest": {"r²SCAN": -2.31, "PBEsol": -2.13, "RPBE": -2.13}, "at_this_coverage": {"r²SCAN": {"J_m2": -0.6, "percent_of_the_clean_work": -18.5}}, "agreement": "The methods agree on the sign. In r²SCAN, PBEsol and RPBE it lowers the work of this parting, which may not be the easiest. They span 0.18 eV, or 8% of the largest."}, "with_the_guest_left_where_that_cut_finds_it": "the same form", "notes_on_the_results": {"doubts": ["So its faces are metastable, and the value of a guest that disturbs them is unsure by up to about 0.3 eV."]}}, "structure": {"about": "The lowest form at the boundary, relaxed in r²SCAN, in Å, from the guest outwards. The boundary is normal to z.", "cell": [[8.425, 0.0, 0.0], [4.212, 7.296, 0.0], [0.0, 0.0, 24.867]], "atoms": "S 0.00 0.00 0.00; Al -0.81 0.46 2.07; Rh 1.65 -0.97 1.28; Rh 1.36 1.65 -0.91; Rh -0.75 -2.00 -0.90; Al 1.49 -0.87 -1.75; Rh -0.70 0.40 -2.52; Rh -0.70 3.02 1.14; Rh -2.98 -0.91 1.14; Al -0.73 2.84 -1.60; Al -2.83 -0.80 -1.60; Rh -2.83 1.62 -0.83; Al 3.52 0.41 -0.13; Al 1.40 -3.27 -0.13; Rh 1.39 1.58 3.01; Rh -0.68 -2.01 3.01; Al 1.41 1.61 -3.41; Al -0.69 -2.04 -3.41; Al 1.41 -0.83 3.83; Al 3.54 0.39 2.34; Al 1.42 -3.28 2.34; Al -2.80 -3.25 -0.12; Rh 3.52 0.39 -2.60; Rh 1.42 -3.25 -2.60; Rh -2.80 1.60 3.01; Rh 1.42 -0.83 -4.30; Rh 3.52 2.83 1.13; Al -2.79 1.60 -3.37; Al -0.68 2.81 3.80; Rh -0.70 0.39 4.72; Al -2.79 -0.83 3.80; Al 3.53 2.82 -1.60; Al -2.79 -3.26 2.33; Rh -2.79 -3.26 -2.59; Al -0.69 0.39 -5.09; Rh -0.69 2.82 -4.27; Rh -2.79 -0.82 -4.27; Rh -4.92 -2.03 -0.87; Al 3.51 2.83 3.80; Al 1.41 1.60 5.56; Rh 3.52 0.40 4.79; Al -0.69 -2.04 5.56; Rh 1.41 -3.27 4.79; Rh -4.89 -2.05 3.11; Rh 3.53 2.82 -4.27; Al 3.53 0.39 -5.13; Al 1.42 -3.26 -5.13; Al -4.88 -2.05 -3.41; Rh 1.42 1.61 -5.99; Rh -0.68 -2.04 -5.99; Rh -2.79 -3.26 4.79; Al -2.79 1.60 5.57; Rh 1.41 -0.82 6.45; Al -2.79 -3.26 -5.13; Rh -2.79 1.61 -5.98; Al 1.42 -0.82 -6.87; Rh -0.69 2.82 6.45; Rh -2.79 -0.82 6.45; Al -0.69 0.39 7.28; Al -0.68 2.82 -6.86; Al -2.79 -0.82 -6.86; Rh -0.69 0.39 -7.66; Al -4.90 -2.04 5.59; Rh 3.52 2.82 6.46; Rh -4.89 -2.04 -5.99; Al 3.52 0.40 7.31; Al 1.41 -3.26 7.31; Al 3.53 2.82 -6.86; Rh 1.41 1.61 8.17; Rh -0.69 -2.04 8.16; Rh 3.53 0.39 -7.67; Rh 1.42 -3.26 -7.67; Al -2.79 -3.26 7.31; Rh -2.79 1.61 8.17; Rh -2.79 -3.26 -7.67; Al 1.42 1.61 -8.63; Al -0.69 -2.04 -8.63; Al 1.42 -0.82 9.05; Al -2.79 1.61 -8.63; Al -0.69 2.82 9.04; Al -2.79 -0.82 9.04; Rh 1.42 -0.82 -9.41; Rh -4.90 -2.04 8.17; Rh -0.69 2.82 -9.41; Rh -2.79 -0.82 -9.41; Rh -0.69 0.39 9.84; Al 3.52 2.82 9.04; Al -4.90 -2.04 -8.63; Al -0.69 0.39 -10.12; Rh 3.53 2.82 -9.41; Rh 3.52 0.39 9.85; Rh 1.42 -3.26 9.85; Al 3.53 0.39 -10.12; Al 1.42 -3.25 -10.12; Rh -2.79 -3.26 9.85; Al -2.79 -3.25 -10.12; Al 1.42 1.61 10.81; Al -0.69 -2.04 10.81; Al -2.79 1.61 10.81; Rh 1.42 1.61 -11.34; Rh -0.69 -2.04 -11.34; Rh 1.42 -0.82 11.59; Rh -2.79 1.61 -11.34; Rh -0.69 2.82 11.59; Rh -2.79 -0.82 11.59; Al -4.90 -2.04 10.82; Al -0.69 0.39 12.30; Rh 3.53 2.82 11.59; Rh -4.90 -2.04 -11.34; Al 3.53 0.39 12.30; Al 1.42 -3.25 12.30; Al -2.79 -3.25 12.30"}, "run_times": ["relaxations with the learned potential PET-MAD, which propose the guest's sites, 3 runs (112 to 128 atoms): 76 to 124 s each on 16 vCPUs (AMD EPYC).", "r²SCAN relaxation, 17 runs (112 to 128 atoms): 104 to 798 s each on 8 vCPUs (AMD EPYC, Intel Xeon).", "r²SCAN single point, with a search for lower electronic states, in the DFT code (128 atoms): 32 s on one H100.", "r²SCAN single point, with a search for lower electronic states, in the DFT code (128 atoms): 241 s on 16 vCPUs (AMD EPYC).", "PBEsol stresses of the perfect crystal, for its lattice, in the DFT code (2 atoms): 10 s on 16 vCPUs (AMD EPYC).", "PBEsol single point, with a search for lower electronic states, in the DFT code (128 atoms): 90 s on 16 vCPUs (AMD EPYC).", "PBEsol single point, with a search for lower electronic states, in the DFT code (128 atoms): 21 s on one H100.", "RPBE stresses of the perfect crystal, for its lattice, in the DFT code (2 atoms): 8 s on 16 vCPUs (AMD EPYC).", "RPBE single point, with a search for lower electronic states, in the DFT code (128 atoms): 100 s on 16 vCPUs (AMD EPYC).", "RPBE single point, with a search for lower electronic states, in the DFT code (128 atoms): 17 s on one H200.", "r²SCAN single point, with a search for lower electronic states, in the DFT code, 3 runs (112 atoms): 662 to 784 s each on 8 vCPUs (AMD EPYC, Intel Xeon).", "PBEsol single point, with a search for lower electronic states, in the DFT code, 4 runs (112 atoms): 294 to 728 s each on 8 vCPUs (AMD EPYC, Intel Xeon).", "RPBE single point, with a search for lower electronic states, in the DFT code, 4 runs (112 atoms): 371 to 572 s each on 8 vCPUs (AMD EPYC, Intel Xeon).", "r²SCAN single point, with a search for lower electronic states, in the DFT code, 3 runs (112 atoms): 43 to 47 s each on one H200."]}